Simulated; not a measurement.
{"formula": "Ca3Al5", "space_group": "P6_3/mmc", "property": "electric field gradients and quadrupole couplings", "method": {"name": "r²SCAN", "program": "dft", "known_error": "In our tests on 74 crystals, 83 quadrupole couplings of various elements lay typically 10% from the measured ones, and within 25% four times in five, though small ones can be far off."}, "notes": ["The gradients are for atoms at rest. Vzz is the tensor's principal value of largest size. A coupling is the size of eQVzz/h, for the isotope's tabulated quadrupole moment Q (Stone, IAEA, INDC(NDS)-0833, 2021). A site's number counts its element's sites in the structure's order."], "caution": "Some of these results are doubtful; see the notes after them.", "values": {"sites": {"Ca1": {"Vzz_1e21_V_per_m2": 1.13, "asymmetry": 0.0, "isotope": "43Ca", "quadrupole_coupling_size_MHz": 1.12, "highest_NQR_line_MHz": 0.24}, "Ca2": {"Vzz_1e21_V_per_m2": -0.06, "asymmetry": 0.0, "isotope": "43Ca", "quadrupole_coupling_size_MHz": 0.061, "highest_NQR_line_MHz": 0.013}, "Al1": {"Vzz_1e21_V_per_m2": -0.82, "asymmetry": 0.0, "Vzz_axis": "along c", "isotope": "27Al", "quadrupole_coupling_size_MHz": 2.89, "highest_NQR_line_MHz": 0.868}, "Al2": {"Vzz_1e21_V_per_m2": -0.64, "asymmetry": 0.8, "Vzz_axis": "at right angles to c", "isotope": "27Al", "quadrupole_coupling_size_MHz": 2.26, "highest_NQR_line_MHz": 0.617}}}, "structure": {"cell": {"a": 5.577, "c": 13.904}, "sites": [["Ca", "2a", 0, 0, 0], ["Ca", "4f", "1/3", "2/3", 0.1274], ["Al", "4f", "1/3", "2/3", 0.5955], ["Al", "6h", 0.8371, 0.6742, 0.25]], "relaxed_in": "r²SCAN", "starting_structure": "a guess, made by putting other elements into another crystal's structure, and relaxing or resizing it with learned potentials"}, "ground_state": {"method": "r²SCAN", "program": "dft", "energy_above_hull_meV_per_atom": 25, "magnetic_order": "none"}, "notes_on_the_results": {"notes": ["At Al1, a coarser mesh of k-points changes the gradient by 7%.", "At Al2, a coarser mesh of k-points changes the gradient by 11%.", "By Löwdin's projections, Al1's p orbital along the axis of Vzz holds 0.83 electrons, and the two across it 0.82 each on average; Al2's p orbital along the axis of Vzz holds 0.86 electrons, and the two across it 0.74 each on average. These counts move charge from anions to cations, so they compare only between sites with like neighbours, and to about 0.03 electron. In our tests an imbalance of under 0.2 electron followed the gradient poorly.", "At Ca1 and Ca2, a coarser mesh of k-points may change the gradient by up to a quarter, or by 0.04 × 10²¹ V/m² where it is small.", "Where the asymmetry is near 1, Vzz's sign and axis say little."]}, "run_times": {"this_property": ["r²SCAN single point with electric field gradients (16 atoms, 720 k-points): 9 s on 16 vCPUs (Intel Xeon).", "r²SCAN single point with electric field gradients (16 atoms, 324 k-points): 23 s on 4 vCPUs (Intel Xeon).", "r²SCAN single point (16 atoms, 324 k-points): 30 s on 4 vCPUs (Intel Xeon).", "Together these used 5.9 vCPU-minutes."]}}